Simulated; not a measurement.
{"formula": "Ba3Ta2O7", "space_group": "I4/mmm", "property": "band gap", "method": {"name": "HSE06, without phonons or spin–orbit coupling, but for the values that name the coupling", "program": "dft", "known_error": "In our tests HSE06 closed several narrow gaps, of up to 0.3 eV, and an optical one of 0.75 eV. A zero can also be false where the real crystal has a lower symmetry."}, "notes": ["The calculation keeps the crystal's symmetry, so it could miss a gap that needs orbitals or charges to order, or atoms to pair."], "values": {"band_gap_eV": 0.0, "band_gap_with_spin_orbit_eV": 0.0}, "structure": {"cell": {"a": 4.082, "c": 21.663}, "sites": [["Ba", "2a", 0, 0, 0], ["Ba", "4e", 0, 0, 0.1864], ["Ta", "4e", 0, 0, 0.4051], ["O", "2b", 0, 0, 0.5], ["O", "4e", 0, 0, 0.3102], ["O", "8g", 0, 0.5, 0.0948]], "relaxed_in": "r²SCAN", "starting_structure": "a calculated one from the Alexandria database"}, "ground_state": {"method": "r²SCAN", "program": "dft", "energy_above_hull_meV_per_atom": 44, "band_gap_eV": 0.0, "band_gap_with_spin_orbit_eV": 0.0, "magnetic_order": "none"}, "notes_on_the_results": {"notes": ["When HSE06 is made self-consistent with spin–orbit coupling, there is still no gap."]}, "run_times": {"this_property": ["HSE06 single point with band energies (12 atoms, 147 k-points, bands at 7 k-points): 2.4 min on 16 vCPUs (AMD EPYC).", "HSE06 single point (12 atoms, 147 k-points): 42 s on 16 vCPUs (AMD EPYC).", "r²SCAN+SOC single point with band energies (12 atoms, 144 k-points, with a search for the band edges over many further k-points): 18 s on 16 vCPUs (AMD EPYC).", "HSE06+SOC single point with band energies (12 atoms, 147 k-points, bands at 4 k-points): 5.9 min on 32 vCPUs (AMD EPYC).", "Together these used 4.0 vCPU-hours."]}}